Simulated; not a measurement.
{"formula": "Cu2HgSiSe4", "space_group": "I-42m", "property": "relaxed structure and formation energy", "method": {"name": "r²SCAN", "program": "dft", "known_error": "On compounds other than oxides and halides in our tests, it missed measured formation enthalpies by 0.06 eV per atom and volumes by 1.6% on average. Its competing phases and elements may have used any of our builds. Put on one zero, their energies agreed within 0.13 meV per atom in nine of ten, but about one magnetic run in fifty ended in another state."}, "notes": ["A learned potential took the relaxation's first steps, and DFT finished it. No distortion of lower symmetry was looked for, except any that an order of spins or orbitals brings, so the crystal may be unstable against one.", "The values with spin–orbit coupling rest on a further run, with no atom moved. All the others leave it out.", "The hull is built from a list of measured and predicted phases of these elements, in the same method. Most of those were relaxed by a learned potential and then loosely by DFT, which in a few left the potential's cell as it was.", "In our tests the cohesive energies of 22 transition metals missed by 0.4 eV per atom on average, and a compound carries its elements' errors in proportion.", "r²SCAN puts Cu's and Ag's filled d levels too high, so such a compound's gap is typically 0.6 to 1.1 eV too narrow, and can close."], "caution": "Some of these results are doubtful; see the notes after them.", "values": {"formation_energy_eV_per_atom": -0.355, "energy_above_hull_meV_per_atom": 0, "cohesive_energy_eV_per_atom": 3.23, "band_gap_eV": 0.23, "gap_is_direct": true, "least_direct_gap_eV": 0.23, "density_g_per_cm3": 6.19, "volume_Å3_per_atom": 22.51, "magnetic_order": "none", "formation_energy_with_spin_orbit_eV_per_atom": -0.356, "band_gap_with_spin_orbit_eV": 0.19, "least_direct_gap_with_spin_orbit_eV": 0.19, "dimensions_of_bonding": 3, "is_polar": false, "nearest_neighbours_Å": {"Si–Se": 2.31, "Cu–Se": 2.41, "Hg–Se": 2.69}, "neighbours": {"Cu": "4 Se at 2.41 Å [CuSe₄ tetrahedron, angles 106 to 116°]", "Hg": "4 Se at 2.69 Å [HgSe₄ tetrahedron, angles 107 to 115°]", "Si": "4 Se at 2.31 Å [SiSe₄ tetrahedron, angles 103 to 113°]", "Se": "1 Si at 2.31 Å, 2 Cu at 2.41 Å and 1 Hg at 2.69 Å"}, "shortest_distances_of_other_pairs_Å": {"Cu–Hg": 3.96, "Cu–Si": 3.96}, "lowest_mixture_of_other_formulas": [{"formula": "Cu3SiSe4", "space_group": "I-42m", "share_of_atoms": 0.667, "formation_energy_eV_per_atom": -0.36, "structure_is_from": "OQMD"}, {"formula": "Hg2SiSe4", "space_group": "I-4", "share_of_atoms": 0.292, "formation_energy_eV_per_atom": -0.377, "structure_is_by_analogy": true}, {"formula": "Hg", "share_of_atoms": 0.042}], "energy_above_that_mixture_meV_per_atom": -4}, "measured": ["Measured on Cu2HgSiSe4 (wurtz-stannite, Pmn21): density 6.248 g/cm³ (300 K, X-ray)."], "structure": {"cell": {"a": 5.754, "c": 10.88}, "sites": [["Cu", "4d", 0, 0.5, 0.25], ["Hg", "2a", 0, 0, 0], ["Si", "2b", 0, 0, 0.5], ["Se", "8i", 0.2211, 0.2211, 0.3674]], "relaxed_in": "r²SCAN", "before_relaxation": {"source": "a calculated one from the Alexandria database", "space_group": "I-42m", "cell": {"a": 5.827, "c": 10.978}, "sites": [["Cu", "4d", 0, 0.5, 0.25], ["Hg", "2a", 0, 0, 0], ["Si", "2b", 0, 0, 0.5], ["Se", "8i", 0.2209, 0.2209, 0.3666]]}}, "notes_on_the_results": {"notes": ["With a gap as narrow as this crystal's, r²SCAN can put the wrong valley lowest, as it does in Ge.", "Through its 4 Se, Cu shares corners with 4 Cu (Cu–Se–Cu 115°), 4 Hg and 4 Si. Through its 4 Se, Hg shares corners with 8 Cu and 4 Si. Through its 4 Se, Si shares corners with 8 Cu and 4 Hg.", "The formation energy is relative to fcc Cu, solid Hg, diamond Si and trigonal Se.", "Another structure of this formula, one from the Materials Project in space group Pmn2_1, lies 2 meV per atom above the crystal, which counts as a tie, and has nearly the same volume.", "No moments survive from a start with parallel spins.", "The band gap is direct, at Γ.", "Spin–orbit coupling changes the gap by at most a third, and on average narrows the direct gaps by under a third of the least one, so the bands are taken not to be inverted by it."]}, "run_times": {"relaxation_and_ground_state": ["The learned potential PET-MAD, first guess at the structure, which DFT may not use (8 atoms): 15 s on 4 vCPUs (AMD EPYC).", "r²SCAN single point, 6 runs (8 atoms): from 4 s (75 k-points, light settings) to 13 s (256 k-points) on 4 vCPUs (AMD EPYC), summing to 43 s.", "r²SCAN relaxation (8 atoms, 5×5×5 k-mesh, 4 steps): 9 s on 4 vCPUs (AMD EPYC).", "r²SCAN single point with band energies, 3 runs (8 atoms, 147 k-points): from 6 s (bands at 3 k-points) to 13 s (bands at 70 k-points) on 4 vCPUs (AMD EPYC), summing to 26 s.", "r²SCAN+SOC single point with band energies (8 atoms, 75 k-points, bands at 8 k-points): 17 s on 4 vCPUs (AMD EPYC).", "r²SCAN+SOC single point with band energies (8 atoms, 75 k-points, with a search for the band edges over many further k-points): 9 s on 16 vCPUs (AMD EPYC).", "Together these used 9.7 vCPU-minutes."]}}